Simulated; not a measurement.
{"formula": "NbNi3Pt4", "space_group": "I4/mmm", "property": "altermagnetism and spin splitting", "method": {"name": "r²SCAN", "program": "dft", "known_error": "Its classing of a given order agreed with a second analysis for all 137 antiferromagnets in our tests, so it is as sure as the calculated order and structure."}, "notes": ["The values leave out spin–orbit coupling.", "The remaining notes are on the crystal's structure and ground state.", "r²SCAN can give a metal moments that are too large, or that the real one lacks, and can choose the wrong order."], "caution": "The crystal's structure or ground state is in some doubt; see the notes after the results.", "values": {"is_altermagnet": false, "largest_spin_moment_within_a_sphere_μB": 0.83}, "structure": {"cell": {"a": 3.864, "c": 14.843}, "sites": [["Nb", "2a", 0, 0, 0], ["Ni", "2b", 0, 0, 0.5], ["Ni", "4e", 0, 0, 0.2533], ["Pt", "8g", 0, 0.5, 0.1272]], "relaxed_in": "r²SCAN", "starting_structure": "a calculated one from the Alexandria database"}, "ground_state": {"method": "r²SCAN", "program": "dft", "energy_above_hull_meV_per_atom": 41, "magnetic_order": "antiferromagnetic", "kind_of_order_is_decided_in_this_method": false}, "notes_on_the_results": {"notes": ["In the calculated order, spins are opposed in half of the Ni2–Ni2 pairs at 2.73 Å and in all at 3.86 Å. An element's sites are numbered as they come in the structure. The real crystal's pattern can be another.", "It isn't an altermagnet, since a translation takes one spin's atoms to the other's, which makes the two spins' bands the same at every k-point. None of the orders that were searched is one.", "The remaining notes are on the crystal's structure and ground state.", "The magnetic order is undecided, since the lowest states are too close to rank with confidence.", "In its magnetic order, a distortion strains the crystal by up to 0.3%, which is averaged out in the structure that is given."]}}